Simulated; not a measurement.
{"formula": "MgTiO(BO3)", "space_group": "Pmc2_1", "property": "relaxed structure and formation energy", "method": {"name": "r²SCAN+U (U = 1.4 eV on Ti)", "program": "dft", "known_error": "On oxides and halides with a U in our tests, it missed measured formation enthalpies by 0.03 eV per atom and volumes by 1% on average. Its competing phases and elements may have used any of our builds. Put on one zero, their energies agreed within 0.13 meV per atom in nine of ten, but about one magnetic run in fifty ended in another state."}, "notes": ["The energies of the metals with a U, and of O₂, F₂ and Cl₂, each have a shift that is fitted to measured formation enthalpies.", "A label such as Mg1 counts that element's sites, in the structure's order.", "The formation energy is relative to hcp Mg, Ti's fitted energy, α-rhombohedral B and O₂'s fitted energy.", "Our list of phases has no other structure of this formula, so none was compared.", "The relaxed crystal is itself among the listed phases, one from the Materials Project.", "Its gap is called direct or indirect in the zone of the magnetic cell, which is twice as large as the crystal's primitive cell and folds its bands.", "In our tests on six oxides and oxyhalides of Ti or V with one d electron, the gap in r²SCAN with a U was 0.1 to 0.7 eV too narrow in three, but about 0.8 too wide in the three whose measured gaps are only 0.1 to 0.2 eV.", "r²SCAN+U can choose the wrong magnetic order, or give one to a crystal that really has none.", "A U can give moments to a compound with one d electron that really has none, as it does the metal SrVO₃, and VO₂, whose ions really pair."], "caution": "Some of these results are doubtful; see the notes after them.", "values": {"formation_energy_eV_per_atom": -3.023, "energy_above_hull_meV_per_atom": 0, "band_gap_eV": 1.88, "gap_is_direct": true, "least_direct_gap_eV": 1.88, "density_g_per_cm3": 3.52, "volume_Å3_per_atom": 9.89, "magnetic_order": "antiferromagnetic", "kind_of_order_is_decided_in_this_method": true, "net_moment_μB_per_formula_unit": 0.0, "dimensions_of_bonding": 3, "is_polar": true, "nearest_neighbours_Å": {"B–O": 1.35, "Ti–O": 1.88, "Mg–O": 2.03}, "neighbours": {"Mg1 and Mg2": "6 O at 2.03 to 2.20 Å [MgO₆ octahedron, angles 81 to 102°]", "Ti1 and Ti2": "6 O at 1.88 to 2.18 Å [TiO₆ octahedron, uneven bonds, angles 80 to 107°]", "B1 and B2": "3 O at 1.35 to 1.41 Å", "O1 and O8": "2 Ti at 1.88 to 2.08 Å and 2 Mg at 2.03 to 2.08 Å", "O2 and O4": "1 B at 1.37 to 1.39 Å, 1 Mg at 2.12 to 2.14 Å and 2 Ti at 2.17 to 2.18 Å", "O3": "1 B at 1.36 Å and 2 Ti at 2.05 Å", "O5 and O7": "1 B at 1.40 to 1.41 Å, 1 Ti at 2.13 to 2.14 Å and 2 Mg at 2.14 to 2.20 Å", "O6": "1 B at 1.35 Å and 2 Mg at 2.03 Å"}, "shortest_distances_of_other_pairs_Å": {"Mg–Ti": 3.04, "Mg–Mg": 3.15, "Ti–Ti": 3.15}, "lowest_mixture_of_other_formulas": [{"formula": "Mg2TiO2(BO3)", "space_group": "Pbam", "share_of_atoms": 0.643, "formation_energy_eV_per_atom": -3.054, "structure_is_from": "the Materials Project"}, {"formula": "TiBO3", "space_group": "C2/c", "share_of_atoms": 0.357, "formation_energy_eV_per_atom": -2.961, "structure_is_from": "the Materials Project"}], "energy_above_that_mixture_meV_per_atom": -2}, "structure": {"cell": {"a": 3.151, "b": 9.43, "c": 9.321}, "sites": [["Mg", "2a", 0, 0.0544, 0], ["Mg", "2a", 0, 0.3181, 0.4773], ["Ti", "2b", 0.5, 0.1788, 0.7178], ["Ti", "2b", 0.5, 0.4482, 0.2009], ["B", "2a", 0, 0.371, 0.9312], ["B", "2b", 0.5, 0.1293, 0.2638], ["O", "2a", 0, 0.1373, 0.6002], ["O", "2a", 0, 0.2398, 0.8669], ["O", "2a", 0, 0.3818, 0.077], ["O", "2a", 0, 0.495, 0.8511], ["O", "2b", 0.5, 0.0067, 0.3476], ["O", "2b", 0.5, 0.1202, 0.1195], ["O", "2b", 0.5, 0.2619, 0.3327], ["O", "2b", 0.5, 0.3729, 0.6123]], "relaxed_in": "r²SCAN+U (U = 1.4 eV on Ti)", "before_relaxation": {"source": "a calculated one from the Alexandria database", "space_group": "Pmc2_1", "cell": {"a": 3.137, "b": 9.494, "c": 9.442}, "sites": [["Mg", "2a", 0, 0.0599, 0], ["Mg", "2a", 0, 0.3164, 0.4803], ["Ti", "2b", 0.5, 0.179, 0.7138], ["Ti", "2b", 0.5, 0.4423, 0.2007], ["B", "2a", 0, 0.3734, 0.9296], ["B", "2b", 0.5, 0.1264, 0.2686], ["O", "2a", 0, 0.1326, 0.5957], ["O", "2a", 0, 0.2429, 0.8656], ["O", "2a", 0, 0.3819, 0.0759], ["O", "2a", 0, 0.4995, 0.8548], ["O", "2b", 0.5, 0.0014, 0.349], ["O", "2b", 0.5, 0.1201, 0.1249], ["O", "2b", 0.5, 0.2581, 0.3385], ["O", "2b", 0.5, 0.3688, 0.6275]]}}, "notes_on_the_results": {"notes": ["DFT reaches this structure both by itself and after a learned potential has taken the relaxation's first steps. No distortion of lower symmetry was looked for, except any that an order of spins or orbitals brings, so the crystal may be unstable against one.", "The hull is built from a list of measured and predicted phases of these elements, in the same method. Most of those were relaxed by a learned potential and then loosely by DFT, which in a few left the potential's cell as it was. Where a further search of such a phase's structure and magnetic order ended lower and lowers the hull, that result counts.", "Through its 6 O, Mg1 shares edges with 2 Mg and 2 Ti, and corners with 1 Mg (Mg–O–Mg 119°), 2 Ti and 5 B. Through its 6 O, Mg2 shares edges with 2 Mg and 4 Ti, and corners with 1 Mg (Mg–O–Mg 119°), 2 Ti and 3 B. Through its 6 O, Ti1 shares edges with 4 Mg and 2 Ti, and corners with 2 Mg, 1 Ti (Ti–O–Ti 126°) and 3 B. Through its 6 O, Ti2 shares edges with 2 Mg and 2 Ti, and corners with 2 Mg, 1 Ti (Ti–O–Ti 126°) and 5 B. Through its 3 O, B1 shares corners with 2 Mg and 6 Ti. Through its 3 O, B2 shares corners with 6 Mg and 2 Ti.", "Occupations of the d shells' natural orbitals, out of 1 for each spin, with U = 1.4 eV on Ti: Ti1, majority 0.98, 0.23, 0.22, 0.10 × 2 and minority 0.21, 0.20, 0.10, 0.09, 0.07; Ti2, majority 0.98, 0.26, 0.17, 0.12, 0.11 and minority 0.23, 0.17, 0.11, 0.09, 0.06.", "The electrons with a U may settle in several states, and this is the lowest that a search found in this cell."]}, "run_times": {"relaxation_and_ground_state": ["The learned potential PET-MAD, first guess at the structure, which DFT may not use (28 atoms): 14 s on 4 vCPUs (Intel Xeon).", "r²SCAN+U single point, 12 runs (28 atoms): from 19 s (32 k-points, light settings) to 1.9 min (32 k-points, spin-polarised) on 4 vCPUs (Intel Xeon), summing to 11 min.", "r²SCAN+U single point, 18 runs (spin-polarised): from 16 s (56 atoms, 12 k-points, light settings) to 96 s (56 atoms, 72 k-points) on 16 vCPUs (Intel Xeon), summing to 9.8 min.", "r²SCAN+U search for the lowest filling of the orbitals, 3 runs (spin-polarised, light settings): from 2.4 min (56 atoms, 8 k-points) to 16 min (28 atoms, 12 k-points) on 4 vCPUs (Intel Xeon), summing to 25 min.", "r²SCAN+U relaxation, 3 runs (spin-polarised): from 27 s (28 atoms, 32 k-points, 6 steps) to 78 s (28 atoms, 90 k-points, 7 steps) on 16 vCPUs (Intel Xeon), summing to 2.4 min.", "r²SCAN+U single point with band energies, 3 runs (56 atoms, 72 k-points, spin-polarised): from 50 s (bands at 7 k-points) to 3.5 min (bands at 58 k-points) on 16 vCPUs (Intel Xeon), summing to 5.7 min.", "Together these used 7.2 vCPU-hours."]}}